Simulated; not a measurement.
{"formula": "AlN", "space_group": "P6_3mc", "property": "point defect", "of": {"defect": "Sc on Al's site"}, "method": {"name": "r²SCAN supercell at one k-point, searched from several starting structures in PBEsol, corrected for its size, and set against HSE06's band edges, with the energies of the states that are stable or nearly so from a larger supercell of 156 atoms", "program": "VASP 6.6.1, with our DFT code for the band edges and the permittivity, and pydefect 0.10.1 for the correction", "known_error": "This sort of defect wasn't checked systematically, but donors' levels deeper than 0.1 eV were 0.4 eV from measured ones on average, and anion vacancies' 0.6 eV, and localised holes were up to 0.8 eV too deep; formation energies were 0.5 eV off for Schottky and Frenkel pairs, nearly all in halides, and a like calculation of neutral oxygen vacancies was 0.8 eV off; those tests had no larger supercell. This method failed a later check on 3d metals on a host atom's site, though it would have passed without the cases in Ge. It missed 8 of 35 measured levels, and we allowed at most a fifth. With each missed one put at a band edge, it was off by 19% of the gap on average, and a guess of mid-gap by 23%. That leaves out 10 more, which it hadn't been run for. Of the 19 in hosts other than Ge it missed 1, and was off by 10%, against that guess's 24%."}, "notes": ["Charges from +2 to −4 were calculated, in a supercell of 64 atoms whose images lie 9.6 Å apart. There, at one mean-value k-point, away from Γ, VASP relaxed 28 defect structures with PBEsol, and then, with r²SCAN, the best at each charge that the defect held. A relaxation stops, often at its first step in the second functional, once it is predicted to gain under 4 meV more in the first or 8 meV in the second, and that gain is counted. One that runs out of steps may have up to 50 meV left. The size correction (after Kumagai and Oba) uses a static permittivity of 7.7 to 9.1 by axis.", "Where Sc has a partly filled d or f shell, its levels are less sure, since r²SCAN misplaces such a shell.", "N₂ is taken as no richer than at 1000 K and 1 bar, and all else is at 0 K.", "An electron that might trap itself beside it wasn't sought. Only the nearest neighbours are listed, so longer bonds may be left out. HSE06 often makes so wide a gap too narrow, by a few tenths of an eV or, in the widest, by over 2 eV, so levels may lie further from one edge or both than is given, and one just inside the true gap may be missed. The edges' error also passes into the formation energies of charged states, and of those with a shallow or localised carrier.", "The remaining notes are on the crystal's structure and ground state.", "The gap in r²SCAN is typically 20 to 30% too narrow, by our tests."], "caution": "Some of these results are doubtful; see the notes after them.", "structure": {"cell": {"a": 3.107, "c": 4.979}, "sites": [["Al", "2b", "1/3", "2/3", 0], ["N", "2b", "1/3", "2/3", 0.3816]], "relaxed_in": "r²SCAN", "starting_structure": "a measured one from the Crystallography Open Database"}, "values": {"host_band_gap_eV": 5.6, "stable_charges": [1, 0], "transition_levels": [{"charges": "+1/0", "above_valence_band_eV": 0.14, "below_conduction_band_eV": 5.46, "kind": "hole localised at the defect"}], "formation_energy_with_fermi_level_at_valence_band_top_eV": {"+1": 1.19, "0": 1.33, "-1": 7.09}, "formation_energy_with_fermi_level_in_mid_gap_eV": 1.33, "growth_for_these_energies": {"favours_the_defect": "most", "chemical_potentials_from_elements_at_0_K_eV": {"Sc": -3.33, "Al": -2.23}, "in_equilibrium_with": ["solid ScN from the Materials Project"]}, "unpaired_electrons": {"+1": 1, "0": 0}}, "ground_state": {"method": "r²SCAN", "program": "our DFT code", "energy_above_hull_meV_per_atom": 0, "magnetic_order": "none"}, "notes_on_the_results": {"notes": ["Aligned by the mean electrostatic potential, HSE06's valence-band top lies 0.67 eV below r²SCAN's, and its conduction-band bottom 0.02 eV above r²SCAN's, whose gap is 4.91 eV with the supercell's settings. Unless it is said below, a deep level stays put while those edges move, so its depth changes by that edge's shift.", "With r²SCAN, VASP also relaxed the states that are stable or nearly so in a larger supercell, of 156 atoms whose images lie 12.3 Å apart, and corrected them likewise. That changed their energies by −0.03 eV at +1 with the hole trapped, 0.00 eV at 0 and −0.01 eV at −1. The results include those changes, while the structures and any other state's energy are the first cell's. Counting from the valence-band top, the first cell alone gave (+1/0) at 0.11 eV.", "At the level (+1/0) the hole is localised on a single N (one with 3 Al and 1 Sc neighbours). Its energy is taken from the orbital that it empties, in the distorted cell with that orbital filled, since r²SCAN would spread it out, and moves with the valence-band top from r²SCAN to HSE06. No negative state was found to be stable in the gap (though the crossing (0/−1) lies only 0.16 eV inside the conduction band).", "At a charge of 0, it has 4 N at 2.05 to 2.08 Å, where Al had 4 N at 1.89 Å. At a charge of +1 the defect has the localised hole. 47% of its orbital is on one N, with 17% on one Sc and 7% on another N nearby. The first N's 3 bonds to Al, of 1.87 Å, lengthen by 0.05 Å, and its bond to Sc, of 2.05 Å, lengthens by 0.07 Å.", "These further numbers aren't settled. The distortion that traps the hole costs 0.58 eV, so that its light would peak at 4.88 eV.", "With the Fermi level at the valence-band top, the formation energy is 13.58 eV at a charge of −2, 20.28 eV at −3 and 27.45 eV at −4. By these runs those charges are never stable, and in a larger cell the defect may not keep them.", "The remaining notes are on the crystal's structure and ground state.", "Only estimates put some other structures of this formula higher, so one may still be lower. They rest partly on a stored DFT result in our DFT code's r²SCAN, and partly on structures that a learned potential relaxed, and DFT didn't."]}, "run_times": {"this_property": ["Our DFT code, r²SCAN single point (4 atoms, 320 k-points): 4 s on 4 vCPUs (AMD EPYC).", "Our DFT code, HSE06 single point (4 atoms, 144 k-points): 3 s on 16 vCPUs (AMD EPYC).", "Our DFT code, r²SCAN single point with band energies (4 atoms, 600 k-points, bands at 4 k-points): 4 s on 4 vCPUs (AMD EPYC).", "Our DFT code, r²SCAN DFPT Γ-point phonons, permittivity and Born charges with their ground state (4 atoms, 320 k-points, 320-point k-mesh for the density and further k-points of its own for the field's response): 8 s on 4 vCPUs (Intel Xeon).", "pydefect, finite-size charge corrections, 36 runs: 2 to 3 s each on 4 vCPUs, summing to 75 s.", "Its runs, timed or not, include those on the perfect crystal, and any on an element, but not those behind its hull of competing phases."]}}